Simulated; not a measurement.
{"material": "SrZr₀.₂₅Hf₀.₇₅O₃/SrSnO₃ on SrSnO₃(001)", "family": "junctions of perovskite oxides", "design": {"substrate": "SrSnO3", "face": "001", "first": "SrZr0.25Hf0.75O3", "second": "SrSnO3"}, "junction": "SrZr₀.₂₅Hf₀.₇₅O₃/SrSnO₃ on SrSnO₃(001)", "structure": "perovskite", "substrate": "SrSnO₃", "face": "(001)", "method": {"program": "dft", "version": "0.2.0 for most permittivities and relaxations of superlattices", "settings": "PAW at 520 eV. Each layer is relaxed in r²SCAN as a strained bulk crystal. Its band edges are those of a dielectric-dependent hybrid, which is PBE0 with its share of exact exchange set once to the inverse of the layer's electronic permittivity in r²SCAN. r²SCAN adds the shifts from a finer k-mesh and from spin–orbit coupling. The potentials at the atoms of an r²SCAN superlattice line up the two layers, whose middles are held while the interfaces relax, and the barriers are the mean of its two interfaces'."}, "check_against_measurements": {"summary": "The barrier for holes was compared with five measured junctions (Schafranek et al., 2011; Treske et al., 2015; Baniecki et al., 2017; Kim et al., 2019; Hoffmann et al., 2026), which are too few for a verdict. Two of the five are photoemission values that their authors think 0.3 and 0.4 eV too small, and two more junctions were left out since laboratories disagree. Its mean error was 0.58 eV in a value, more than the measured values' mean size of 0.34 eV, and 0.43 eV in a change between two junctions, which beats predicting no change (0.73 eV) only through one of the five. Two barriers calculated as 1.1 eV were measured as 0.16 and 0.30 eV, and one calculated as −0.54 eV as 0.15 eV. HSE06, which hadn't been chosen beforehand, did better on the same five, with 0.37 eV in a value and 0.16 eV in a change. The barrier for electrons did worse than predicting no change, with a mean error of 1.2 eV on six junctions, whose values were derived from valence offsets and gaps, or from tunnelling fits that their authors call underestimates (Kim et al., 2017 and 2019; Cho et al., 2021). Alloys and the gaps are unchecked.", "properties": {"barrier for holes": {"bar": "missed, with too few cases, an error in a change of 0.43 eV, against a bar of 0.35 and 0.73 for predicting no change, and an error in a value of 0.58 eV, against a bar of 0.17", "least_change_taken_as_resolved": "0.75 eV"}}, "failed": {"barrier for electrons": "an error in a change of 0.83 eV, against a bar of 0.13 and 0.27 for predicting no change"}}, "warnings": "An alloy is one small ordered cell, the interfaces are undoped, and the atoms don't vibrate. Whether a layer could be grown, or would relax its strain, separate or take another structure, is untested. Each bulk layer keeps a centre of inversion, so a ferroelectric is calculated unpolarised. The superlattice's free planes can polarise. In five junctions with a titanate, barring their moves in the plane changed the r²SCAN line-up by up to 0.05 eV. Relaxed in the DFT code's r²SCAN, eleven alloys' lattice constants lay from 0.1% below to 0.8% above the interpolated ones, so an alloy's strains can be out by that much. Two B cations in equal amounts are in rock-salt order, whose gap may be far from a random alloy's. The layers share an AO plane at one interface and a BO₂ plane at the other, and the barriers are the mean of the two. Those planes leave no charge even where the cations' valences differ, so any electron gas is left out.", "definitions": "The barrier for electrons is the second layer's conduction edge less the first's, and that for holes is the first's valence edge less the second's. Of the four methods, the last is the result, and the only one that the check against measurements speaks of. The substrate only sets the lattice in the plane. Strain is positive under tension, against a lattice that in an alloy is interpolated linearly between calculated ones.", "barriers_from_the_first_layer_into_the_second_eV": {"r²SCAN": {"electrons": -1.904, "holes": -0.031}, "HSE06": {"electrons": -2.122, "holes": 0.022}, "dielectric-dependent hybrid": {"electrons": -2.131, "holes": 0.093}, "that hybrid with spin–orbit coupling": {"electrons": -2.09, "holes": 0.131}}, "calculated_alignment": "staggered (type II)", "layers": [{"material": "SrZr₀.₂₅Hf₀.₇₅O₃", "is_an_ordered_model_of_an_alloy": true, "strains_along_the_cell_vectors_in_the_plane_percent": [-1.12, -1.12], "principal_strains_in_the_plane_percent": [-1.12, -1.12], "strain_along_the_growth_percent": 0.71, "mean_bonds_A": {"Zr–O": 2.088, "Hf–O": 2.075}, "mean_B_O_B_angles_degrees": {"in the plane": 155.8, "across the plane": 158.7}, "electronic_permittivity_r2scan": 4.13, "share_of_exact_exchange": 0.242, "orbitals_of_the_edges_r2scan": {"valence": {"O 2p": 0.979, "Hf 5p": 0.007, "Hf 4f": 0.008}, "conduction": {"O 2p": 0.027, "Zr 4d": 0.362, "Hf 5d": 0.61}}, "gap_eV": {"r²SCAN": 4.566, "HSE06": 5.642, "dielectric-dependent hybrid": 6.314, "that hybrid with spin–orbit coupling": 6.24}, "structure_before_relaxing_A": {"symbols": ["O", "O", "O", "O", "O", "O", "O", "O", "O", "O", "O", "O", "Zr", "Hf", "Hf", "Hf", "Sr", "Sr", "Sr", "Sr"], "cell": [[5.723, 0.0, 0.0], [0.0, 5.723, 0.0], [0.0, 0.0, 8.240652]], "positions": [[1.287675, 1.573825, -0.206028], [4.149175, 1.287675, 0.206028], [1.573825, 4.435325, -0.206028], [4.435325, 4.149175, 0.206028], [0.286134, 0.0, 2.060163], [2.575366, 2.8615, 2.060163], [1.287675, 1.573825, 4.326354], [4.149175, 1.287675, 3.914298], [1.573825, 4.435325, 4.326354], [4.435325, 4.149175, 3.914298], [-0.286134, 0.0, 6.180489], [3.147634, 2.8615, 6.180489], [0.0, 0.0, 0.0], [2.8615, 2.8615, 0.0], [0.0, 0.0, 4.120326], [2.8615, 2.8615, 4.120326], [2.8615, 0.0, 2.060163], [0.0, 2.8615, 2.060163], [2.8615, 0.0, 6.180489], [0.0, 2.8615, 6.180489]]}, "structure_after_relaxing_A": {"symbols": ["O", "O", "O", "O", "O", "O", "O", "O", "O", "O", "O", "O", "Zr", "Hf", "Hf", "Hf", "Sr", "Sr", "Sr", "Sr"], "cell": [[5.723, 0.0, 0.0], [0.0, 5.723, 0.0], [-0.000337, -0.001091, 8.243124]], "positions": [[1.195439, 1.675642, 7.955113], [4.045746, 1.194425, 0.285913], [1.676917, 4.527484, 7.957212], [4.527225, 4.046267, 0.288011], [0.379098, 0.08696, 2.070231], [2.486554, 2.944965, 2.06158], [1.211501, 1.650276, 4.409208], [4.072672, 1.210851, 3.836039], [1.649991, 4.511058, 4.407085], [4.511163, 4.071633, 3.833916], [5.343565, -0.088051, 6.172893], [3.23611, 2.776944, 6.181544], [0.0, -0.0, 0.0], [2.8615, 2.8615, 0.0], [-0.000168, -0.000546, 4.121562], [2.861332, 2.860954, 4.121562], [2.887794, -0.156332, 2.067181], [-0.025809, 2.706179, 2.067316], [2.83487, 0.155241, 6.175943], [0.025473, 3.01573, 6.175809]]}}, {"material": "SrSnO₃", "is_an_ordered_model_of_an_alloy": false, "strains_along_the_cell_vectors_in_the_plane_percent": [0.0, 0.0], "principal_strains_in_the_plane_percent": [0.0, 0.0], "strain_along_the_growth_percent": -0.06, "mean_bonds_A": {"Sn–O": 2.06}, "mean_B_O_B_angles_degrees": {"in the plane": 158.3, "across the plane": 158.1}, "electronic_permittivity_r2scan": 3.98, "share_of_exact_exchange": 0.251, "orbitals_of_the_edges_r2scan": {"valence": {"O 2p": 0.992, "Sr 4p": 0.006}, "conduction": {"O 2s": 0.236, "O 2p": 0.208, "Sn 5s": 0.456, "Sr 4s": 0.007, "Sr 5s": 0.092}}, "gap_eV": {"r²SCAN": 2.631, "HSE06": 3.542, "dielectric-dependent hybrid": 4.276, "that hybrid with spin–orbit coupling": 4.281}, "structure_before_relaxing_A": {"symbols": ["O", "O", "O", "O", "O", "O", "O", "O", "O", "O", "O", "O", "Sn", "Sn", "Sn", "Sn", "Sr", "Sr", "Sr", "Sr"], "cell": [[5.723, 0.0, 0.0], [0.0, 5.723, 0.0], [0.0, 0.0, 8.094]], "positions": [[1.287675, 1.573825, -0.202339], [4.149175, 1.287675, 0.202339], [1.573825, 4.435325, -0.202339], [4.435325, 4.149175, 0.202339], [0.286166, 0.0, 2.0235], [2.575334, 2.8615, 2.0235], [1.287675, 1.573825, 4.249339], [4.149175, 1.287675, 3.844661], [1.573825, 4.435325, 4.249339], [4.435325, 4.149175, 3.844661], [-0.286166, 0.0, 6.0705], [3.147666, 2.8615, 6.0705], [0.0, 0.0, 0.0], [2.8615, 2.8615, 0.0], [0.0, 0.0, 4.047], [2.8615, 2.8615, 4.047], [2.8615, 0.0, 2.0235], [0.0, 2.8615, 2.0235], [2.8615, 0.0, 6.0705], [0.0, 2.8615, 6.0705]]}, "structure_after_relaxing_A": {"symbols": ["O", "O", "O", "O", "O", "O", "O", "O", "O", "O", "O", "O", "Sn", "Sn", "Sn", "Sn", "Sr", "Sr", "Sr", "Sr"], "cell": [[5.723, 0.0, 0.0], [0.0, 5.723, 0.0], [0.0, 0.0, 8.089537]], "positions": [[1.243903, 1.615774, 7.803698], [4.105403, 1.245726, 0.285839], [1.617597, 4.477274, 7.803698], [4.479097, 4.107226, 0.285839], [0.38416, 0.076092, 2.022384], [2.47734, 2.937592, 2.022384], [1.243903, 1.615774, 4.330608], [4.105403, 1.245726, 3.758929], [1.617597, 4.477274, 4.330608], [4.479097, 4.107226, 3.758929], [5.33884, -0.076092, 6.067153], [3.24566, 2.785408, 6.067153], [0.0, 0.0, -0.0], [2.8615, 2.8615, -0.0], [-0.0, 0.0, 4.044769], [2.8615, 2.8615, 4.044769], [2.892675, -0.151391, 2.022384], [-0.031175, 2.710109, 2.022384], [2.830325, 0.151391, 6.067153], [0.031175, 3.012891, 6.067153]]}}], "superlattice": {"thicknesses_A": {"SrSnO₃": 22.2, "SrZr₀.₂₅Hf₀.₇₅O₃": 26.8}, "atoms_held": [1, 3, 6, 8, 11, 14, 17, 20, 23, 26, 29, 31, 34, 36, 39, 42, 45, 48, 51, 53, 56, 59, 63, 66, 70, 73, 76, 79, 82, 85, 89, 92, 95, 98, 102, 105, 108, 111, 115, 118], "structure_before_relaxing_A": {"symbols": ["O", "O", "O", "O", "O", "O", "O", "O", "O", "O", "O", "O", "O", "O", "O", "O", "O", "O", "O", "O", "O", "O", "O", "O", "O", "O", "O", "O", "O", "O", "O", "O", "O", "Sn", "Sn", "Sn", "Sn", "Sn", "Sn", "Sn", "Sn", "Sn", "Sn", "Sn", "Sr", "Sr", "Sr", "Sr", "Sr", "Sr", "Sr", "Sr", "Sr", "Sr", "Sr", "O", "O", "O", "O", "O", "O", "O", "O", "O", "O", "O", "O", "O", "O", "O", "O", "O", "O", "O", "O", "O", "O", "O", "O", "O", "O", "O", "O", "O", "O", "O", "O", "O", "O", "O", "O", "O", "O", "O", "Zr", "Zr", "Zr", "Hf", "Hf", "Hf", "Hf", "Hf", "Hf", "Hf", "Hf", "Hf", "Hf", "Sr", "Sr", "Sr", "Sr", "Sr", "Sr", "Sr", "Sr", "Sr", "Sr", "Sr", "Sr", "Sr"], "cell": [[5.723, 0.0, 0.0], [0.0, 5.723, 0.0], [-0.001095, -0.003546, 49.03638]], "positions": [[1.242808, 1.612228, 48.750541], [1.243903, 1.615774, 7.803698], [1.243903, 1.615774, 15.893235], [4.105403, 1.245726, 8.375376], [4.105403, 1.245726, 16.464913], [1.616502, 4.473728, 48.750541], [1.617597, 4.477274, 7.803698], [1.617597, 4.477274, 15.893235], [4.479097, 4.107226, 8.375376], [4.479097, 4.107226, 16.464913], [0.38416, 0.076092, 2.022384], [0.38416, 0.076092, 10.111921], [0.38416, 0.076092, 18.201458], [2.47734, 2.937592, 2.022384], [2.47734, 2.937592, 10.111921], [2.47734, 2.937592, 18.201458], [1.243903, 1.615774, 4.330608], [1.243903, 1.615774, 12.420145], [1.243903, 1.615774, 20.509682], [4.105403, 1.245726, 3.758929], [4.105403, 1.245726, 11.848466], [4.105403, 1.245726, 19.938003], [1.617597, 4.477274, 4.330608], [1.617597, 4.477274, 12.420145], [1.617597, 4.477274, 20.509682], [4.479097, 4.107226, 3.758929], [4.479097, 4.107226, 11.848466], [4.479097, 4.107226, 19.938003], [5.33884, 5.646908, 6.067153], [5.33884, 5.646908, 14.15669], [3.24566, 2.785408, 6.067153], [3.24566, 2.785408, 14.15669], [3.24566, 2.785408, 22.246227], [0.0, -0.0, -0.0], [0.0, -0.0, 8.089537], [0.0, -0.0, 16.179074], [2.8615, 2.8615, 8.089537], [2.8615, 2.8615, 16.179074], [0.0, -0.0, 4.044769], [0.0, -0.0, 12.134306], [0.0, -0.0, 20.223843], [2.8615, 2.8615, 4.044769], [2.8615, 2.8615, 12.134306], [2.8615, 2.8615, 20.223843], [2.892675, 5.571609, 2.022384], [2.892675, 5.571609, 10.111921], [2.892675, 5.571609, 18.201458], [5.691825, 2.710109, 2.022384], [5.691825, 2.710109, 10.111921], [5.691825, 2.710109, 18.201458], [2.830325, 0.151391, 6.067153], [2.830325, 0.151391, 14.15669], [0.031175, 3.012891, 6.067153], [0.031175, 3.012891, 14.15669], [0.031175, 3.012891, 22.246227], [1.195691, 1.67646, 24.018997], [1.195354, 1.675369, 32.262121], [1.195017, 1.674278, 40.505245], [4.045661, 1.194152, 24.592921], [4.045324, 1.193061, 32.836045], [4.044987, 1.19197, 41.079169], [4.045746, 1.194425, 0.285913], [1.677169, 4.528302, 24.021096], [1.676832, 4.527211, 32.26422], [1.676495, 4.52612, 40.507344], [4.52714, 4.045994, 24.595019], [4.526803, 4.044903, 32.838143], [4.526466, 4.043812, 41.081267], [4.527225, 4.046267, 0.288011], [0.379013, 0.086687, 26.377239], [0.378676, 0.085596, 34.620363], [0.378339, 0.084505, 42.863487], [2.486469, 2.944692, 26.368588], [2.486132, 2.943601, 34.611712], [2.485795, 2.94251, 42.854836], [1.211416, 1.650003, 28.716216], [1.211079, 1.648912, 36.95934], [1.210742, 1.647821, 45.202464], [4.072587, 1.210578, 28.143047], [4.07225, 1.209487, 36.386171], [4.071913, 1.208396, 44.629295], [1.649906, 4.510785, 28.714093], [1.649569, 4.509694, 36.957217], [1.649232, 4.508603, 45.200341], [4.511078, 4.07136, 28.140924], [4.510741, 4.070269, 36.384048], [4.510404, 4.069178, 44.627172], [5.343817, 5.635767, 22.236777], [5.34348, 5.634676, 30.479901], [5.343143, 5.633585, 38.723025], [5.342806, 5.632494, 46.966149], [3.236025, 2.776671, 30.488552], [3.235688, 2.77558, 38.731676], [3.235351, 2.774489, 46.9748], [-8.5e-05, -0.000273, 24.307008], [-0.000422, -0.001364, 32.550132], [-0.000759, -0.002455, 40.793256], [2.861415, 2.861227, 24.307008], [2.861078, 2.860136, 32.550132], [2.860741, 2.859045, 40.793256], [2.8615, 2.8615, -0.0], [-0.000253, -0.000819, 28.42857], [-0.00059, -0.00191, 36.671694], [-0.000927, -0.003001, 44.914818], [2.861247, 2.860681, 28.42857], [2.86091, 2.85959, 36.671694], [2.860573, 2.858499, 44.914818], [2.887709, 5.566395, 26.374189], [2.887372, 5.565304, 34.617313], [2.887035, 5.564213, 42.860437], [5.697106, 2.705906, 26.374324], [5.696769, 2.704815, 34.617448], [5.696432, 2.703724, 42.860572], [2.835122, 0.156059, 22.239827], [2.834785, 0.154968, 30.482951], [2.834448, 0.153877, 38.726075], [2.834111, 0.152786, 46.969199], [0.025388, 3.015457, 30.482817], [0.025051, 3.014366, 38.725941], [0.024714, 3.013275, 46.969065]]}, "structure_after_relaxing_A": {"symbols": ["O", "O", "O", "O", "O", "O", "O", "O", "O", "O", "O", "O", "O", "O", "O", "O", "O", "O", "O", "O", "O", "O", "O", "O", "O", "O", "O", "O", "O", "O", "O", "O", "O", "Sn", "Sn", "Sn", "Sn", "Sn", "Sn", "Sn", "Sn", "Sn", "Sn", "Sn", "Sr", "Sr", "Sr", "Sr", "Sr", "Sr", "Sr", "Sr", "Sr", "Sr", "Sr", "O", "O", "O", "O", "O", "O", "O", "O", "O", "O", "O", "O", "O", "O", "O", "O", "O", "O", "O", "O", "O", "O", "O", "O", "O", "O", "O", "O", "O", "O", "O", "O", "O", "O", "O", "O", "O", "O", "O", "Zr", "Zr", "Zr", "Hf", "Hf", "Hf", "Hf", "Hf", "Hf", "Hf", "Hf", "Hf", "Hf", "Sr", "Sr", "Sr", "Sr", "Sr", "Sr", "Sr", "Sr", "Sr", "Sr", "Sr", "Sr", "Sr"], "cell": [[5.723, 0.0, 0.0], [0.0, 5.723, 0.0], [-0.001095, -0.003546, 49.03638]], "positions": [[1.240675, 1.598099, 48.737762], [1.243903, 1.615774, 7.803698], [1.243366, 1.61413, 15.891845], [4.105403, 1.245726, 8.375376], [4.105007, 1.242226, 16.464637], [1.60547, 4.469121, 48.735511], [1.617597, 4.477274, 7.803698], [1.618473, 4.475548, 15.892057], [4.479097, 4.107226, 8.375376], [4.480265, 4.103919, 16.464659], [0.389106, 0.074786, 2.015775], [0.38416, 0.076092, 10.111921], [0.387758, 0.072474, 18.200029], [2.504653, 2.925902, 2.025595], [2.47734, 2.937592, 10.111921], [2.475253, 2.933856, 18.201561], [1.24265, 1.619387, 4.329305], [1.243903, 1.615774, 12.420145], [1.248131, 1.60616, 20.515244], [4.109034, 1.248484, 3.755517], [4.105403, 1.245726, 11.848466], [4.10604, 1.239392, 19.933674], [1.621365, 4.483514, 4.329206], [1.617597, 4.477274, 12.420145], [1.616496, 4.467894, 20.514906], [4.48205, 4.109265, 3.750916], [4.479097, 4.107226, 11.848466], [4.480129, 4.099245, 19.933016], [5.338725, 5.646104, 6.06556], [5.33884, 5.646908, 14.15669], [3.246977, 2.786838, 6.066428], [3.24566, 2.785408, 14.15669], [3.225033, 2.784495, 22.251407], [-0.002603, -0.005118, -0.02458], [-0.0, 0.0, 8.089537], [0.000551, -0.002524, 16.178099], [2.8615, 2.8615, 8.089537], [2.861417, 2.858891, 16.179337], [0.003474, 0.002196, 4.040233], [-0.0, 0.0, 12.134306], [-0.001587, -0.00685, 20.219999], [2.86144, 2.865122, 4.045256], [2.8615, 2.8615, 12.134306], [2.865276, 2.854925, 20.225239], [2.898002, 5.582525, 2.027018], [2.892675, 5.571609, 10.111921], [2.893597, 5.565959, 18.199638], [5.700876, 2.712696, 2.02286], [5.691825, 2.710109, 10.111921], [5.692462, 2.704853, 18.198783], [2.831219, 0.153277, 6.067817], [2.830325, 0.151391, 14.15669], [0.031977, 3.014837, 6.066444], [0.031175, 3.012891, 14.15669], [0.028115, 3.009907, 22.232201], [1.185926, 1.691062, 24.041131], [1.195354, 1.675369, 32.262121], [1.194047, 1.673982, 40.507179], [4.043573, 1.195994, 24.587607], [4.045324, 1.193061, 32.836045], [4.043713, 1.190403, 41.079243], [4.112683, 1.233339, 0.250571], [1.68772, 4.542687, 24.042578], [1.676832, 4.527211, 32.26422], [1.676909, 4.526842, 40.509198], [4.529979, 4.048265, 24.58913], [4.526803, 4.044903, 32.838143], [4.52738, 4.042183, 41.081758], [4.486299, 4.104008, 0.247284], [0.37396, 0.086897, 26.376941], [0.378676, 0.085596, 34.620363], [0.371774, 0.082861, 42.870117], [2.492332, 2.945456, 26.369039], [2.486132, 2.943601, 34.611712], [2.488237, 2.941185, 42.853226], [1.212036, 1.650859, 28.715305], [1.211079, 1.648912, 36.95934], [1.202435, 1.654089, 45.195978], [4.072542, 1.211394, 28.144472], [4.07225, 1.209487, 36.386171], [4.065337, 1.201596, 44.637292], [1.649976, 4.511626, 28.713382], [1.649569, 4.509694, 36.957217], [1.654283, 4.513196, 45.192035], [4.511981, 4.072128, 28.142439], [4.510741, 4.070269, 36.384048], [4.513288, 4.064484, 44.638767], [5.360847, 5.645459, 22.23952], [5.343775, 5.635338, 30.479985], [5.343143, 5.633585, 38.723025], [5.350461, 5.640311, 46.974801], [3.236089, 2.777293, 30.488897], [3.235688, 2.77558, 38.731676], [3.221655, 2.779313, 46.967837], [0.003841, 0.002247, 24.310867], [-0.000422, -0.001364, 32.550132], [-0.0016, -0.00292, 40.795525], [2.858359, 2.863835, 24.312886], [2.861078, 2.860136, 32.550132], [2.861049, 2.858603, 40.792711], [2.865413, 2.856607, -0.023143], [-0.000779, 0.000423, 28.42929], [-0.00059, -0.00191, 36.671694], [-0.001018, -0.004818, 44.922302], [2.862551, 2.861986, 28.429857], [2.86091, 2.85959, 36.671694], [2.857335, 2.854942, 44.910849], [2.887442, 5.569494, 26.371021], [2.887372, 5.565304, 34.617313], [2.885062, 5.563283, 42.863301], [5.698047, 2.708794, 26.371392], [5.696769, 2.704815, 34.617448], [5.696047, 2.703152, 42.865487], [2.834921, 0.149614, 22.233538], [2.834601, 0.155314, 30.483069], [2.834448, 0.153877, 38.726075], [2.828364, 0.135083, 46.978713], [0.026069, 3.015984, 30.482401], [0.025051, 3.014366, 38.725941], [0.021531, 3.001132, 46.983223]]}}, "run_times": ["r²SCAN relaxation of a strained layer in the DFT code, 4 runs (20 atoms): 24 to 100 s each on 16 vCPUs (AMD EPYC, Intel Xeon).", "r²SCAN bands and permittivity of a strained layer in the DFT code, 2 runs (20 atoms): 63 to 210 s each on 16 vCPUs (AMD EPYC, Intel Xeon).", "r²SCAN, HSE06, dielectric-dependent hybrid and spin–orbit levels of a strained layer in the DFT code, 2 runs (20 atoms): 184 to 401 s each on 16 vCPUs (Intel Xeon).", "r²SCAN relaxation of the superlattice (120 atoms): 220 s on 16 vCPUs (Intel Xeon)."]}